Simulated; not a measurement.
{"formula": "Y3Os", "space_group": "Pnma", "property": "relaxed structure and formation energy", "method": {"name": "r²SCAN", "program": "our DFT code", "known_error": "On alloys and other crystals with few anions or none in our tests, it missed measured formation enthalpies by 0.05 eV per atom and volumes by 1.5% on average. Its competing phases and elements may have used one too. Put on one zero, their energies agreed within 0.13 meV per atom in nine of ten, but about one magnetic run in fifty ended in another state."}, "notes": ["A learned potential took the relaxation's first steps, and DFT finished it. No distortion of lower symmetry was looked for, except any that an order of spins or orbitals brings, so the crystal may be unstable against one.", "The values with spin–orbit coupling rest on a further run, with no atom moved. All the others leave it out. In our tests on six compounds, our DFT code and VASP differed by 0.01 eV per atom on average in the coupling's effect on the formation energy.", "The hull is built from a list of measured and predicted phases of these elements, in the same method. Most of those were relaxed by a learned potential and then loosely by DFT, which in a few left the potential's cell as it was.", "In our tests the cohesive energies of 22 transition metals missed by 0.4 eV per atom on average, and a compound carries its elements' errors in proportion.", "The states at the Fermi level are averaged over about 0.1 eV.", "A label such as Y1 counts that element's sites, in the structure's order.", "The formation energy is relative to hcp Y (ferromagnetic in r²SCAN, unlike the real metal; the moments lower it by about 40 meV per atom) and hcp Os.", "Our list of phases has no other structure of this formula, so none was compared."], "values": {"formation_energy_eV_per_atom": -0.237, "energy_above_hull_meV_per_atom": 0, "cohesive_energy_eV_per_atom": 5.36, "band_gap_eV": 0.0, "states_at_fermi_level_per_eV_per_atom": 0.7, "unenhanced_sommerfeld_coefficient_mJ_per_K2_per_mol_of_atoms": 1.64, "density_g_per_cm3": 7.06, "volume_Å3_per_atom": 26.87, "magnetic_order": "none", "formation_energy_with_spin_orbit_eV_per_atom": -0.225, "band_gap_with_spin_orbit_eV": 0.0, "states_at_fermi_level_with_spin_orbit_per_eV_per_atom": 0.73, "dimensions_of_bonding": 3, "is_polar": false, "nearest_neighbours_Å": {"Y–Os": 2.73}, "neighbours": {"Y1": "2 Os at 2.73 and 2.85 Å (137° apart) and 6 Y (4 at 3.52 and 2 at 3.55 Å)", "Y2": "3 Os (1 at 2.86, 1 at 2.98 and 1 at 3.17 Å) and 7 Y at 3.38 to 3.59 Å", "Os": "8 Y at 2.73 to 3.17 Å"}, "lowest_mixture_of_other_formulas": [{"formula": "Y5Os2", "space_group": "C2/c", "share_of_atoms": 0.875, "formation_energy_eV_per_atom": -0.249, "structure_is_by_analogy": true}, {"formula": "Y", "share_of_atoms": 0.125}], "energy_above_that_mixture_meV_per_atom": -20}, "structure": {"cell": {"a": 7.397, "b": 9.098, "c": 6.388}, "sites": [["Y", "4c", 0.044, 0.25, 0.13], ["Y", "8d", 0.1727, 0.0642, 0.6696], ["Os", "4c", 0.3838, 0.25, 0.9651]], "relaxed_in": "r²SCAN", "before_relaxation": {"source": "a calculated one from the Materials Project", "space_group": "Pnma", "cell": {"a": 7.404, "b": 9.089, "c": 6.386}, "sites": [["Y", "4c", 0.0431, 0.25, 0.1291], ["Y", "8d", 0.1725, 0.064, 0.6694], ["Os", "4c", 0.3834, 0.25, 0.9654]]}}, "notes_on_the_results": {"notes": ["The relaxed crystal is itself among the listed phases, one from the Materials Project, and the Materials Project or the COD lists a sample in its space group.", "No lower state came from starting with parallel spins."]}, "run_times": {"relaxation_and_ground_state": ["Our DFT code, r²SCAN single point, 2 runs (16 atoms): 21 s (72 k-points, light settings) and 37 s (24 k-points, spin-polarised) on 4 vCPUs (AMD EPYC).", "Our DFT code, r²SCAN single point, 3 runs (16 atoms): from 12 s (72 k-points, spin-polarised, light settings) to 24 s (200 k-points) on 16 vCPUs, summing to 54 s.", "Our DFT code, r²SCAN relaxation (16 atoms, 96 k-points, 6 steps): 20 s on 16 vCPUs (AMD EPYC).", "Our DFT code, r²SCAN single point with band energies (16 atoms, 120 k-points, bands at 120 k-points): 23 s on 16 vCPUs (AMD EPYC).", "Our DFT code, r²SCAN single point with density of states (16 atoms, 54 k-points, 432-point k-mesh for the density of states): 15 s on 16 vCPUs (AMD EPYC).", "Our DFT code, r²SCAN+SOC single point with density of states (16 atoms, 54 k-points, 432-point k-mesh for the density of states): 61 s on 16 vCPUs (AMD EPYC).", "Together these used 50 vCPU-minutes."]}}